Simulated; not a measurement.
{"formula": "NaLiSb2S4", "space_group": "C2", "property": "Mössbauer parameters", "of": {"nucleus": "121Sb"}, "method": {"name": "r²SCAN", "program": "dft", "known_error": "In our tests its isomer shifts missed 16 measured ones by 0.5 mm/s on average, and its quadrupole couplings missed 83 measured ones of various elements, three of them Sb's, by 10% in the median."}, "notes": ["The parameters are for atoms at rest. Velocities are for the γ ray of 37.13 keV. The coupling is eQVzz, for the ground level's tabulated quadrupole moment Q of −543 mb (Stone, IAEA, INDC(NDS)-0833, 2021). A site's number counts its element's sites in the structure's order.", "The isomer shift is against InSb, from the density at the nucleus by a straight line that is fitted to the measured shifts of 16 sites. In our tests that line put InSb itself at +0.47 mm/s, and not at zero. How well it ranks similar crystals hasn't been tested.", "Spin–orbit coupling is left out, which can move the gradients at and beside Sb. In our tests it moved some heavy elements' by next to nothing, and Bi's in Bi₂Se₃ by over half.", "Where the asymmetry is near 1, the signs and Vzz's axis say little."], "caution": "The crystal's structure or ground state is in some doubt; see the notes after the results.", "structure": {"cell": {"a": 8.068, "b": 8.262, "c": 6.812, "beta": 125.37}, "sites": [["Na", "2a", 0, 0, 0], ["Li", "2b", 0, 0.242, 0.5], ["Sb", "2a", 0, 0.5354, 0], ["Sb", "2b", 0, 0.7415, 0.5], ["S", "4c", 0.2293, 0.5503, 0.4936], ["S", "4c", 0.2323, 0.7294, 0.0031]], "relaxed_in": "r²SCAN", "starting_structure": "a calculated one from the Open Quantum Materials Database"}, "values": {"sites": {"Sb1": {"isomer_shift_mm_per_s": -5.19, "quadrupole_coupling_mm_per_s": 10.19, "Vzz_1e21_V_per_m2": -23.2, "asymmetry": 0.79, "Vzz_axis": "along b"}, "Sb2": {"isomer_shift_mm_per_s": -5.19, "quadrupole_coupling_mm_per_s": 10.22, "Vzz_1e21_V_per_m2": -23.3, "asymmetry": 0.88, "Vzz_axis": "along b"}}, "mean_isomer_shift_mm_per_s": -5.19}, "ground_state": {"method": "r²SCAN", "program": "dft", "energy_above_hull_meV_per_atom": 14, "magnetic_order": "none"}, "notes_on_the_results": {"notes": ["By Löwdin's projections, Sb1's valence shell holds 1.81 s and 2.42 p electrons, of which the p orbital along the axis of Vzz holds 0.94 electrons, and the two across it 0.74 each on average; Sb2's valence shell holds 1.82 s and 2.42 p electrons, of which the p orbital along the axis of Vzz holds 0.94 electrons, and the two across it 0.74 each on average. These counts move charge from anions to cations, so they compare only between sites with like neighbours, and to about 0.03 electron. In our tests such counts followed large changes of a gradient, but not always those of about 10%. In a few test crystals an s electron was worth about −19 mm/s of shift, and a p electron +1.", "The remaining notes are on the crystal's structure and ground state.", "Without spin–orbit coupling, a narrow gap in r²SCAN of a compound of Sb, Te, Hg or Tl can be too wide as well as too narrow."]}, "run_times": {"this_property": ["r²SCAN single point with electric field gradients (8 atoms, 200 k-points): 24 s on 4 vCPUs (Intel Xeon).", "r²SCAN single point (8 atoms, 200 k-points): 34 s on 4 vCPUs (Intel Xeon).", "Together these used 3.9 vCPU-minutes."]}}